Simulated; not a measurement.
{"formula": "CaRh4Si2", "space_group": "P4_2/mnm", "property": "Bader charges", "method": {"name": "r²SCAN, with Bader's analysis of the density", "program": "our DFT code", "known_error": "In our tests on over 100 crystals, our DFT code's and VASP's mean charges of an element differed by 0.01 e in the median, and by about 0.3 e at most, in perchlorates, where our DFT code's match a calculation with all the electrons."}, "notes": ["A Bader charge is not an oxidation state: in a salt it's usually smaller, and in an alloy it also counts how the atoms share the space.", "Our own script averages the atoms' charges, and gives any maximum of the density on a bond between two like atoms of a non-metal or metalloid to those atoms.", "Electrons between the atoms, as in an electride, count as an atom's unless the density has a maximum there."], "structure": {"cell": {"a": 7.594, "c": 3.749}, "sites": [["Ca", "2a", 0, 0, 0], ["Rh", "8i", 0.1659, 0.5738, 0], ["Si", "4f", 0.2706, 0.2706, 0]], "relaxed_in": "r²SCAN", "starting_structure": "a calculated one from the Alexandria database"}, "values": {"mean_charges_e": {"Ca": 1.4, "Rh": -0.6, "Si": 0.51}, "mean_basin_volumes_Å3": {"Ca": 12.4, "Rh": 17.5, "Si": 12.9}}, "ground_state": {"method": "r²SCAN", "program": "our DFT code", "energy_above_hull_meV_per_atom": 92, "magnetic_order": "none"}, "run_times": {"this_property": ["Our DFT code, r²SCAN single point with Bader charges (14 atoms, 400 k-points): 27 s on 4 vCPUs (AMD EPYC)."]}}